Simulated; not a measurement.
{"material": "Al₀.₄₃₇₅Ga₀.₅₆₂₅As/Ge on Ge(110)", "family": "junctions between semiconductors of different families", "design": {"substrate": "Ge", "face": "110", "first": "Al0.4375Ga0.5625As", "second": "Ge"}, "junction": "Al₀.₄₃₇₅Ga₀.₅₆₂₅As/Ge on Ge(110)", "substrate": "Ge", "face": "110", "method": "VASP. Each layer is strained to the substrate's lattice and relaxed in r²SCAN+rVV10. Its band edges are HSE06's, plus the shift that spin–orbit coupling gives the valence edge in r²SCAN. A superlattice of the two, relaxed in r²SCAN, lines them up. An alloy's conduction edge is the centre of its lowest unfolded valley. Its valence edge comes from the centre of its cell's three top levels, split again by the standard three-band formula, with its parents' calculated splitting under this strain and the cell's own strength of spin–orbit coupling.", "check_against_measurements": {"summary": "Against 14 measured junctions between families, the barrier for holes missed by 0.38 eV on average and by up to 0.75. Ten have germanium or its tin alloy as one side, six of them from one laboratory, and all ten steps came out too large in size. Only two join a III–V to a II–VI, and both came out about 0.2 eV too small. The other two, with silicon and copper chloride, came out 0.6 eV too small, and silicon-rich layers were left out of these rules after that was seen. Ten were measured on (001), where the offset depends on the interface's make-up, and all were calculated on (110). Barriers for electrons missed by 0.34 on average, their changes were no better than predicting none, and the gaps weren't scored.", "properties": {"barrier for holes": {"bar": "missed, with values 0.38 eV off on average against a bar of 0.34, though its error in a change is 0.17 where predicting no change has 0.49", "least_change_taken_as_resolved": "0.65 eV"}}, "failed": {"barrier for electrons": "an error in a change of 0.34 eV, against a bar of 0.17 and 0.33 for predicting no change"}}, "limits": "The atoms are at rest and the interfaces abrupt. Each layer is taken as coherent and uniform, whether or not it could be grown so. This method's gaps are mostly too small, by up to about 0.3 eV in cubic III–V compounds, 0.5 in cubic II–VI ones and 0.9 in ZnO, so it can close a narrow gap that is really open. Real interfaces between families mix and dope each other, which is left out. Against the centre of the top levels in cells of 256 atoms, in r²SCAN without spin–orbit coupling, an alloy's valence edge was mostly within 0.04 eV, but up to 0.12 too low in alloys of very unlike anions, whose highest, partly localised level lay up to 0.18 above it. The small cell also mixes the valleys, so the conduction edge can lie 0.3 eV above the cell's lowest level, and is then uncertain by about 0.1.", "definition": "A barrier is the step in energy that a carrier meets in passing from the first layer into the second, as the mean of the superlattice's two interfaces. For electrons it is the second layer's conduction edge less the first's, and for holes the first layer's valence edge less the second's.", "barriers_eV": {"HSE06": {"electrons": -0.332, "holes": -0.88}, "HSE06 with spin–orbit coupling": {"electrons": -0.332, "holes": -0.875}}, "alignment_as_calculated": "of type I, with both carriers in the second layer, though its smaller barrier is near enough to zero for the method's error to change the type", "first_layer": {"material": "Al0.4375Ga0.5625As", "cell": "one special quasirandom structure of 32 atoms", "unstrained_a_by_Vegards_law_A": 5.657, "mean_strain_in_plane_percent": -0.12, "strain_along_growth_axis_percent": 0.05, "mean_tensile_stress_in_plane_GPa": -0.3, "mean_bond_lengths_A": {"Al–As": 2.448, "Ga–As": 2.448}, "band_gap_eV": {"HSE06": 2.024, "HSE06 with spin–orbit coupling": 1.923}, "HSE06_valleys_above_conduction_edge_eV": {"Γ": [0.0], "X": [0.03, 0.03, 0.01], "Δ": [0.09, 0.09, 0.07], "L": [0.17, 0.17, 0.17, 0.17]}, "splitting_of_top_two_valence_bands_from_its_parents_under_this_strain_eV": 0.01, "small_cells_own_highest_level_above_the_valence_edge_eV": -0.002, "structure_before_relaxing": {"cell_A": [[7.99, 0.0, 0.0], [0.0, 11.3, 0.0], [0.0, 0.0, 8.006]], "symbols": ["Al", "As", "Al", "As", "Ga", "As", "Ga", "As", "Al", "As", "Al", "As", "Ga", "As", "Al", "As", "Al", "As", "Ga", "As", "Ga", "As", "Ga", "As", "Ga", "As", "Al", "As", "Ga", "As", "Ga", "As"], "positions_A": [[0.0, 0.0, 1.001], [0.0, 1.412, 3.002], [1.998, 2.825, 3.002], [1.998, 4.238, 1.001], [0.0, 0.0, 5.004], [0.0, 1.412, 7.005], [1.998, 2.825, 7.005], [1.998, 4.238, 5.004], [0.0, 5.65, 1.001], [0.0, 7.062, 3.002], [1.998, 8.475, 3.002], [1.998, 9.888, 1.001], [0.0, 5.65, 5.004], [0.0, 7.062, 7.005], [1.998, 8.475, 7.005], [1.998, 9.888, 5.004], [3.995, 0.0, 1.001], [3.995, 1.412, 3.002], [5.993, 2.825, 3.002], [5.993, 4.238, 1.001], [3.995, 0.0, 5.004], [3.995, 1.412, 7.005], [5.993, 2.825, 7.005], [5.993, 4.238, 5.004], [3.995, 5.65, 1.001], [3.995, 7.062, 3.002], [5.993, 8.475, 3.002], [5.993, 9.888, 1.001], [3.995, 5.65, 5.004], [3.995, 7.062, 7.005], [5.993, 8.475, 7.005], [5.993, 9.888, 5.004]]}, "structure_after_relaxing": {"cell_A": [[7.99, 0.0, 0.0], [0.0, 11.3, 0.0], [0.0, 0.0, 8.004]], "symbols": ["Al", "As", "Al", "As", "Ga", "As", "Ga", "As", "Al", "As", "Al", "As", "Ga", "As", "Al", "As", "Al", "As", "Ga", "As", "Ga", "As", "Ga", "As", "Ga", "As", "Al", "As", "Ga", "As", "Ga", "As"], "positions_A": [[-0.002, -0.001, 1.0], [0.001, 1.414, 3.0], [1.999, 2.826, 3.004], [1.996, 4.236, 1.001], [-0.002, 0.004, 5.004], [-0.0, 1.414, 7.005], [1.999, 2.828, 7.0], [1.998, 4.238, 5.002], [-0.0, 5.65, 0.999], [0.001, 7.061, 3.001], [1.997, 8.475, 3.002], [1.998, 9.887, 1.001], [-0.001, 5.65, 5.004], [0.001, 7.063, 7.004], [1.996, 8.479, 7.003], [1.999, 9.888, 5.002], [3.996, -0.001, 1.0], [3.995, 1.412, 3.001], [5.991, 2.825, 3.004], [5.995, 4.235, 1.0], [3.997, 0.005, 5.004], [3.995, 1.413, 7.005], [5.991, 2.826, 7.0], [5.993, 4.237, 5.002], [3.997, 5.646, 0.999], [3.995, 7.062, 3.003], [5.994, 8.471, 3.001], [5.993, 9.886, 1.001], [3.997, 5.648, 5.004], [3.994, 7.063, 7.002], [5.992, 8.474, 7.001], [5.992, 9.886, 5.001]]}}, "second_layer": {"material": "Ge", "cell": "four atoms", "unstrained_a_by_Vegards_law_A": 5.65, "mean_strain_in_plane_percent": 0.0, "strain_along_growth_axis_percent": -0.0, "mean_tensile_stress_in_plane_GPa": -0.1, "mean_bond_lengths_A": {"Ge–Ge": 2.447}, "band_gap_eV": {"HSE06": 0.812, "HSE06 with spin–orbit coupling": 0.716}, "HSE06_valleys_above_conduction_edge_eV": {"L": [-0.0, -0.0, 0.0, 0.0], "Γ": [0.09], "Δ": [0.24, 0.24, 0.24], "X": [0.44, 0.44, 0.44]}, "r2SCAN_splitting_of_top_two_valence_bands_eV": 0.0, "structure_before_relaxing": {"cell_A": [[3.995, 0.0, 0.0], [0.0, 5.65, 0.0], [0.0, 0.0, 3.995]], "symbols": ["Ge", "Ge", "Ge", "Ge"], "positions_A": [[0.0, 0.0, 0.999], [0.0, 1.412, 2.996], [1.998, 2.825, 2.996], [1.998, 4.238, 0.999]]}, "structure_after_relaxing": {"cell_A": [[3.995, 0.0, 0.0], [0.0, 5.65, 0.0], [0.0, 0.0, 3.995]], "symbols": ["Ge", "Ge", "Ge", "Ge"], "positions_A": [[0.0, 0.0, 0.999], [0.0, 1.412, 2.996], [1.998, 2.825, 2.996], [1.998, 4.238, 0.999]]}}, "superlattice_before_relaxing": {"cell_A": [[7.99, 0.0, 0.0], [0.0, 11.3, 0.0], [0.0, 0.0, 31.988]], "symbols": ["Al", "As", "Al", "As", "Ga", "As", "Ga", "As", "Al", "As", "Al", "As", "Ga", "As", "Al", "As", "Al", "As", "Ga", "As", "Ga", "As", "Ga", "As", "Ga", "As", "Al", "As", "Ga", "As", "Ga", "As", "Al", "As", "Al", "As", "Ga", "As", "Ga", "As", "Al", "As", "Al", "As", "Ga", "As", "Al", "As", "Al", "As", "Ga", "As", "Ga", "As", "Ga", "As", "Ga", "As", "Al", "As", "Ga", "As", "Ga", "As", "Ge", "Ge", "Ge", "Ge", "Ge", "Ge", "Ge", "Ge", "Ge", "Ge", "Ge", "Ge", "Ge", "Ge", "Ge", "Ge", "Ge", "Ge", "Ge", "Ge", "Ge", "Ge", "Ge", "Ge", "Ge", "Ge", "Ge", "Ge", "Ge", "Ge", "Ge", "Ge", "Ge", "Ge", "Ge", "Ge", "Ge", "Ge", "Ge", "Ge", "Ge", "Ge", "Ge", "Ge", "Ge", "Ge", "Ge", "Ge", "Ge", "Ge", "Ge", "Ge", "Ge", "Ge", "Ge", "Ge", "Ge", "Ge", "Ge", "Ge", "Ge", "Ge", "Ge", "Ge"], "positions_A": [[7.989, 11.299, 1.0], [0.001, 1.414, 3.0], [1.999, 2.826, 3.004], [1.996, 4.236, 1.001], [7.989, 0.004, 5.004], [7.99, 1.414, 7.005], [1.999, 2.828, 7.0], [1.998, 4.238, 5.002], [7.99, 5.65, 0.999], [0.001, 7.061, 3.001], [1.997, 8.475, 3.002], [1.998, 9.887, 1.001], [7.989, 5.65, 5.004], [0.001, 7.063, 7.004], [1.996, 8.479, 7.003], [1.999, 9.888, 5.002], [3.996, 11.299, 1.0], [3.995, 1.412, 3.001], [5.991, 2.825, 3.004], [5.995, 4.235, 1.0], [3.997, 0.005, 5.004], [3.995, 1.413, 7.005], [5.991, 2.826, 7.0], [5.993, 4.237, 5.002], [3.997, 5.646, 0.999], [3.995, 7.062, 3.003], [5.994, 8.471, 3.001], [5.993, 9.886, 1.001], [3.997, 5.648, 5.004], [3.994, 7.063, 7.002], [5.992, 8.474, 7.001], [5.992, 9.886, 5.001], [7.989, 11.299, 9.004], [0.001, 1.414, 11.004], [1.999, 2.826, 11.008], [1.996, 4.236, 9.005], [7.989, 0.004, 13.008], [7.99, 1.414, 15.009], [1.999, 2.828, 15.004], [1.998, 4.238, 13.006], [7.99, 5.65, 9.003], [0.001, 7.061, 11.005], [1.997, 8.475, 11.006], [1.998, 9.887, 9.005], [7.989, 5.65, 13.008], [0.001, 7.063, 15.008], [1.996, 8.479, 15.007], [1.999, 9.888, 13.006], [3.996, 11.299, 9.004], [3.995, 1.412, 11.005], [5.991, 2.825, 11.008], [5.995, 4.235, 9.004], [3.997, 0.005, 13.008], [3.995, 1.413, 15.008], [5.991, 2.826, 15.004], [5.993, 4.237, 13.006], [3.997, 5.646, 9.003], [3.995, 7.062, 11.007], [5.994, 8.471, 11.005], [5.993, 9.886, 9.005], [3.997, 5.648, 13.008], [3.994, 7.063, 15.006], [5.992, 8.474, 15.005], [5.992, 9.886, 13.005], [7.99, 0.0, 17.007], [7.99, 1.412, 19.004], [1.998, 2.825, 19.004], [1.998, 4.238, 17.007], [7.99, 0.0, 21.002], [7.99, 1.412, 22.999], [1.998, 2.825, 22.999], [1.998, 4.238, 21.002], [7.99, 0.0, 24.997], [7.99, 1.412, 26.994], [1.998, 2.825, 26.994], [1.998, 4.238, 24.997], [7.99, 0.0, 28.992], [7.99, 1.412, 30.99], [1.998, 2.825, 30.99], [1.998, 4.238, 28.992], [7.99, 5.65, 17.007], [7.99, 7.062, 19.004], [1.998, 8.475, 19.004], [1.998, 9.888, 17.007], [7.99, 5.65, 21.002], [7.99, 7.062, 22.999], [1.998, 8.475, 22.999], [1.998, 9.888, 21.002], [7.99, 5.65, 24.997], [7.99, 7.062, 26.994], [1.998, 8.475, 26.994], [1.998, 9.888, 24.997], [7.99, 5.65, 28.992], [7.99, 7.062, 30.99], [1.998, 8.475, 30.99], [1.998, 9.888, 28.992], [3.995, 0.0, 17.007], [3.995, 1.412, 19.004], [5.993, 2.825, 19.004], [5.993, 4.238, 17.007], [3.995, 0.0, 21.002], [3.995, 1.412, 22.999], [5.993, 2.825, 22.999], [5.993, 4.238, 21.002], [3.995, 0.0, 24.997], [3.995, 1.412, 26.994], [5.993, 2.825, 26.994], [5.993, 4.238, 24.997], [3.995, 0.0, 28.992], [3.995, 1.412, 30.99], [5.993, 2.825, 30.99], [5.993, 4.238, 28.992], [3.995, 5.65, 17.007], [3.995, 7.062, 19.004], [5.993, 8.475, 19.004], [5.993, 9.888, 17.007], [3.995, 5.65, 21.002], [3.995, 7.062, 22.999], [5.993, 8.475, 22.999], [5.993, 9.888, 21.002], [3.995, 5.65, 24.997], [3.995, 7.062, 26.994], [5.993, 8.475, 26.994], [5.993, 9.888, 24.997], [3.995, 5.65, 28.992], [3.995, 7.062, 30.99], [5.993, 8.475, 30.99], [5.993, 9.888, 28.992]]}, "superlattice_after_relaxing": {"cell_A": [[7.99, 0.0, 0.0], [0.0, 11.3, 0.0], [0.0, 0.0, 31.988]], "symbols": ["Al", "As", "Al", "As", "Ga", "As", "Ga", "As", "Al", "As", "Al", "As", "Ga", "As", "Al", "As", "Al", "As", "Ga", "As", "Ga", "As", "Ga", "As", "Ga", "As", "Al", "As", "Ga", "As", "Ga", "As", "Al", "As", "Al", "As", "Ga", "As", "Ga", "As", "Al", "As", "Al", "As", "Ga", "As", "Al", "As", "Al", "As", "Ga", "As", "Ga", "As", "Ga", "As", "Ga", "As", "Al", "As", "Ga", "As", "Ga", "As", "Ge", "Ge", "Ge", "Ge", "Ge", "Ge", "Ge", "Ge", "Ge", "Ge", "Ge", "Ge", "Ge", "Ge", "Ge", "Ge", "Ge", "Ge", "Ge", "Ge", "Ge", "Ge", "Ge", "Ge", "Ge", "Ge", "Ge", "Ge", "Ge", "Ge", "Ge", "Ge", "Ge", "Ge", "Ge", "Ge", "Ge", "Ge", "Ge", "Ge", "Ge", "Ge", "Ge", "Ge", "Ge", "Ge", "Ge", "Ge", "Ge", "Ge", "Ge", "Ge", "Ge", "Ge", "Ge", "Ge", "Ge", "Ge", "Ge", "Ge", "Ge", "Ge", "Ge", "Ge"], "positions_A": [[7.989, 11.258, 1.004], [0.003, 1.332, 3.028], [2.001, 2.74, 3.01], [2.003, 4.185, 1.021], [7.989, -0.071, 5.027], [7.991, 1.34, 7.022], [1.999, 2.754, 7.001], [1.999, 4.162, 5.002], [7.992, 5.606, 1.006], [0.001, 6.979, 3.029], [1.999, 8.384, 3.011], [1.997, 9.832, 1.025], [7.99, 5.573, 5.027], [0.002, 6.989, 7.019], [1.997, 8.405, 7.0], [1.999, 9.812, 5.0], [3.997, 11.257, 1.003], [3.994, 1.328, 3.029], [5.99, 2.739, 3.011], [5.988, 4.188, 1.022], [3.997, -0.071, 5.028], [3.995, 1.338, 7.022], [5.991, 2.751, 7.003], [5.992, 4.161, 5.005], [3.995, 5.627, 0.973], [3.995, 6.977, 3.024], [5.992, 8.381, 3.012], [5.993, 9.83, 1.025], [3.997, 5.574, 5.022], [3.992, 6.989, 7.016], [5.992, 8.399, 7.002], [5.992, 9.811, 5.002], [7.989, 11.222, 9.013], [0.002, 1.336, 11.01], [1.999, 2.747, 10.997], [1.995, 4.161, 9.002], [7.987, -0.083, 13.009], [7.991, 1.371, 14.985], [1.998, 2.804, 15.03], [1.998, 4.153, 12.987], [7.99, 5.574, 9.011], [0.0, 6.985, 11.011], [1.997, 8.395, 10.991], [1.997, 9.812, 8.998], [7.988, 5.558, 13.006], [-0.005, 7.017, 14.981], [1.998, 8.435, 15.001], [1.998, 9.806, 12.98], [3.997, 11.221, 9.014], [3.994, 1.334, 11.011], [5.991, 2.745, 10.997], [5.995, 4.161, 9.0], [3.999, -0.083, 13.011], [3.994, 1.371, 14.986], [5.993, 2.8, 15.031], [5.992, 4.149, 12.989], [3.997, 5.571, 9.011], [3.995, 6.987, 11.012], [5.994, 8.392, 10.994], [5.993, 9.811, 9.002], [3.998, 5.559, 13.004], [4.001, 7.017, 14.98], [5.993, 8.455, 15.032], [5.992, 9.802, 12.986], [7.995, 0.024, 17.038], [7.989, 1.503, 18.991], [1.998, 2.914, 19.006], [1.998, 4.265, 16.974], [7.99, 0.079, 20.988], [7.99, 1.491, 22.988], [1.997, 2.904, 23.001], [1.997, 4.317, 21.005], [7.99, 0.08, 24.987], [7.99, 1.492, 26.984], [1.997, 2.906, 27.001], [1.997, 4.317, 25.0], [7.99, 0.097, 28.988], [7.99, 1.439, 31.029], [1.998, 2.847, 30.943], [1.995, 4.332, 28.996], [7.99, 5.674, 17.037], [7.992, 7.155, 18.991], [1.998, 8.572, 19.004], [1.998, 9.911, 16.965], [7.991, 5.73, 20.987], [7.991, 7.142, 22.987], [1.998, 8.555, 23.003], [1.998, 9.966, 21.007], [7.99, 5.73, 24.986], [7.99, 7.144, 26.981], [1.997, 8.558, 27.001], [1.998, 9.968, 25.0], [7.99, 5.748, 28.983], [7.989, 7.083, 31.026], [1.993, 8.496, 30.944], [1.999, 9.984, 28.996], [3.991, 0.024, 17.038], [3.996, 1.503, 18.991], [5.993, 2.916, 19.008], [5.993, 4.264, 16.974], [3.995, 0.08, 20.987], [3.995, 1.492, 22.987], [5.993, 2.905, 23.002], [5.993, 4.318, 21.006], [3.995, 0.081, 24.986], [3.995, 1.494, 26.982], [5.993, 2.906, 27.002], [5.993, 4.317, 25.0], [3.995, 0.099, 28.986], [3.995, 1.438, 31.027], [5.992, 2.848, 30.947], [5.995, 4.332, 28.997], [3.996, 5.674, 17.037], [3.993, 7.155, 18.992], [5.993, 8.565, 19.005], [5.993, 9.919, 16.975], [3.995, 5.73, 20.987], [3.995, 7.142, 22.988], [5.993, 8.554, 23.001], [5.993, 9.966, 21.005], [3.995, 5.729, 24.987], [3.995, 7.144, 26.983], [5.992, 8.557, 27.0], [5.992, 9.968, 24.999], [3.995, 5.74, 28.981], [3.995, 7.091, 31.014], [5.997, 8.496, 30.942], [5.991, 9.984, 28.994]]}, "run_times": ["r²SCAN+rVV10 relaxation of a strained layer in VASP, 2 runs (4 to 32 atoms): 65 to 601 s each on 16 vCPUs (Intel Xeon).", "r²SCAN and HSE06 levels of a strained layer in VASP, 2 runs (4 to 32 atoms): 246 to 1,482 s each on 16 vCPUs (AMD EPYC, Intel Xeon).", "r²SCAN levels of a strained layer, without and with spin–orbit coupling, in VASP, 2 runs (4 to 32 atoms): 62 to 638 s each on 16 vCPUs (AMD EPYC, Intel Xeon).", "r²SCAN relaxation of the superlattice in VASP (128 atoms): 1,810 s on 60 vCPUs (AMD EPYC)."]}